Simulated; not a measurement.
{"series": "Ions by the loss of X from CH2X2, in the gas", "what_changes": "the ligand X", "about": "These values are gathered from the members' own records, and the series may have further members that aren't given here. A pair of members is compared in the methods that have both. The methods disagree on it if two put it in opposite orders, each by more than any stated margin, and it's otherwise too close to tell if one is within that margin. Signs are counted likewise. A percentage is null where the mean size is within the margin. Agreement between methods doesn't show that they're right.", "quantities": [{"quantity": "the threshold at 0 K of dissociative attachment, with the electron on what is lost, in eV", "methods_and_checks": ["A threshold is the least energy that an electron has to bring for the parts at rest, with no barrier or resonance calculated, and a negative one means that the step gives out energy. Single points in PySCF, in a triple-zeta basis with diffuse functions (quadruple zeta for CCSD(T)), on ωB97X-D3(BJ) structures, with a shared spin–orbit shift and, unless the value is vertical, zero-point energy. A member may never have been made. Each ion has the lowest form that any start reached. Other isomers weren't searched for, and may lie lower. Thresholds of attachment aren't checked against measurements."], "members": [{"member": "e⁻ + CH2F2 → CH2F + F⁻ (X = F)", "ωB97M-V": 1.76, "PBE0-D3(BJ)": 1.75, "r²SCAN-D4": 1.65, "B2GP-PLYP-D3(BJ)": 1.64, "CCSD(T)": 1.73}, {"member": "e⁻ + CH2Cl2 → CH2Cl + Cl⁻ (X = Cl)", "ωB97M-V": -0.22, "PBE0-D3(BJ)": -0.22, "r²SCAN-D4": -0.39, "B2GP-PLYP-D3(BJ)": -0.27, "CCSD(T)": -0.21}, {"member": "e⁻ + CH2Br2 → CH2Br + Br⁻ (X = Br)", "ωB97M-V": -0.54, "PBE0-D3(BJ)": -0.55, "r²SCAN-D4": -0.71, "B2GP-PLYP-D3(BJ)": -0.55, "CCSD(T)": -0.55}, {"member": "e⁻ + CH2I2 → CH2I + I⁻ (X = I)", "ωB97M-V": -0.83, "PBE0-D3(BJ)": -0.84, "r²SCAN-D4": -1.03, "B2GP-PLYP-D3(BJ)": -0.79, "CCSD(T)": -0.83}], "agreement": {"margin": 0.05, "all methods": {"on_each_member's_sign": {"agree": 4, "disagree": 0}, "on_each_pair's_order": {"agree": 6, "disagree": 0}}, "PBE0-D3(BJ) against ωB97M-V": {"on_each_member's_sign": {"agree": 4, "disagree": 0}, "on_each_pair's_order": {"agree": 6, "disagree": 0}, "mean_difference": -0.0075, "mean_absolute_difference_as_percent_of_the_mean_size": 0.9, "mean_absolute_difference_in_changes_between_members_as_percent_of_their_mean_size": 0.4}, "r²SCAN-D4 against ωB97M-V": {"on_each_member's_sign": {"agree": 4, "disagree": 0}, "on_each_pair's_order": {"agree": 6, "disagree": 0}, "mean_difference": -0.163, "mean_absolute_difference_as_percent_of_the_mean_size": 19.4, "mean_absolute_difference_in_changes_between_members_as_percent_of_their_mean_size": 3.3}, "B2GP-PLYP-D3(BJ) against ωB97M-V": {"on_each_member's_sign": {"agree": 4, "disagree": 0}, "on_each_pair's_order": {"agree": 6, "disagree": 0}, "mean_difference": -0.035, "mean_absolute_difference_as_percent_of_the_mean_size": 6.6, "mean_absolute_difference_in_changes_between_members_as_percent_of_their_mean_size": 6.4}, "CCSD(T) against ωB97M-V": {"on_each_member's_sign": {"agree": 4, "disagree": 0}, "on_each_pair's_order": {"agree": 6, "disagree": 0}, "mean_difference": -0.0075, "mean_absolute_difference_as_percent_of_the_mean_size": 1.5, "mean_absolute_difference_in_changes_between_members_as_percent_of_their_mean_size": 1.6}}}, {"quantity": "the threshold at 0 K of dissociative ionisation, in eV", "methods_and_checks": ["A threshold is the least energy that an electron has to bring for the parts at rest, with no barrier or resonance calculated, and a negative one means that the step gives out energy. Single points in PySCF, in a triple-zeta basis with diffuse functions (quadruple zeta for CCSD(T)), on ωB97X-D3(BJ) structures, with a shared spin–orbit shift and, unless the value is vertical, zero-point energy. A member may never have been made. Each ion has the lowest form that any start reached. Other isomers weren't searched for, and may lie lower. The check that follows covers only the members that are marked as within it. On 16 measured thresholds of dissociative ionisation (of halomethanes, three hydrides and three carbonyls), ωB97M-V is off by a mean of 0.25 eV (2.1%), which passes the limit of 3% that was set beforehand, as do its trends."], "members": [{"member": "e⁻ + CH2F2 → CH2F⁺ + F + 2 e⁻ (X = F)", "note": "It's within the check.", "ωB97M-V": 14.05, "PBE0-D3(BJ)": 14.13, "r²SCAN-D4": 14.19, "B2GP-PLYP-D3(BJ)": 14.02, "CCSD(T)": 14.07}, {"member": "e⁻ + CH2Cl2 → CH2Cl⁺ + Cl + 2 e⁻ (X = Cl)", "note": "It's within the check.", "ωB97M-V": 12.03, "PBE0-D3(BJ)": 12.15, "r²SCAN-D4": 12.12, "B2GP-PLYP-D3(BJ)": 11.96, "CCSD(T)": 12.02}, {"member": "e⁻ + CH2Br2 → CH2Br⁺ + Br + 2 e⁻ (X = Br)", "note": "It's within the check.", "ωB97M-V": 11.25, "PBE0-D3(BJ)": 11.43, "r²SCAN-D4": 11.41, "B2GP-PLYP-D3(BJ)": 11.25, "CCSD(T)": 11.27}, {"member": "e⁻ + CH2I2 → CH2I⁺ + I + 2 e⁻ (X = I)", "note": "It's within the check.", "ωB97M-V": 10.45, "PBE0-D3(BJ)": 10.59, "r²SCAN-D4": 10.5, "B2GP-PLYP-D3(BJ)": 10.42, "CCSD(T)": 10.36}], "agreement": {"margin": 0.05, "all methods": {"on_each_member's_sign": {"agree": 4, "disagree": 0}, "on_each_pair's_order": {"agree": 6, "disagree": 0}}, "PBE0-D3(BJ) against ωB97M-V": {"on_each_member's_sign": {"agree": 4, "disagree": 0}, "on_each_pair's_order": {"agree": 6, "disagree": 0}, "mean_difference": 0.13, "mean_absolute_difference_as_percent_of_the_mean_size": 1.1, "mean_absolute_difference_in_changes_between_members_as_percent_of_their_mean_size": 2.8}, "r²SCAN-D4 against ωB97M-V": {"on_each_member's_sign": {"agree": 4, "disagree": 0}, "on_each_pair's_order": {"agree": 6, "disagree": 0}, "mean_difference": 0.11, "mean_absolute_difference_as_percent_of_the_mean_size": 0.9, "mean_absolute_difference_in_changes_between_members_as_percent_of_their_mean_size": 3.3}, "B2GP-PLYP-D3(BJ) against ωB97M-V": {"on_each_member's_sign": {"agree": 4, "disagree": 0}, "on_each_pair's_order": {"agree": 6, "disagree": 0}, "mean_difference": -0.0325, "mean_absolute_difference_as_percent_of_the_mean_size": 0.3, "mean_absolute_difference_in_changes_between_members_as_percent_of_their_mean_size": 1.8}, "CCSD(T) against ωB97M-V": {"on_each_member's_sign": {"agree": 4, "disagree": 0}, "on_each_pair's_order": {"agree": 6, "disagree": 0}, "mean_difference": -0.015, "mean_absolute_difference_as_percent_of_the_mean_size": 0.3, "mean_absolute_difference_in_changes_between_members_as_percent_of_their_mean_size": 3.1}}}, {"quantity": "the threshold at 0 K of dissociative attachment, with the electron on what remains, in eV", "methods_and_checks": ["A threshold is the least energy that an electron has to bring for the parts at rest, with no barrier or resonance calculated, and a negative one means that the step gives out energy. Single points in PySCF, in a triple-zeta basis with diffuse functions (quadruple zeta for CCSD(T)), on ωB97X-D3(BJ) structures, with a shared spin–orbit shift and, unless the value is vertical, zero-point energy. A member may never have been made. Each ion has the lowest form that any start reached. Other isomers weren't searched for, and may lie lower. Thresholds of attachment aren't checked against measurements."], "members": [{"member": "e⁻ + CH2F2 → CH2F⁻ + F (X = F)", "ωB97M-V": 4.88, "PBE0-D3(BJ)": 4.96, "r²SCAN-D4": 4.94, "B2GP-PLYP-D3(BJ)": 4.91, "CCSD(T)": 4.89}, {"member": "e⁻ + CH2Cl2 → CH2Cl⁻ + Cl (X = Cl)", "ωB97M-V": 2.7, "PBE0-D3(BJ)": 2.82, "r²SCAN-D4": 2.73, "B2GP-PLYP-D3(BJ)": 2.69, "CCSD(T)": 2.65}, {"member": "e⁻ + CH2Br2 → CH2Br⁻ + Br (X = Br)", "ωB97M-V": 1.8, "PBE0-D3(BJ)": 1.99, "r²SCAN-D4": 1.92, "B2GP-PLYP-D3(BJ)": 1.88, "CCSD(T)": 1.81}, {"member": "e⁻ + CH2I2 → CH2I⁻ + I (X = I)", "ωB97M-V": 0.97, "PBE0-D3(BJ)": 1.15, "r²SCAN-D4": 1.04, "B2GP-PLYP-D3(BJ)": 1.11, "CCSD(T)": 0.98}], "agreement": {"margin": 0.05, "all methods": {"on_each_member's_sign": {"agree": 4, "disagree": 0}, "on_each_pair's_order": {"agree": 6, "disagree": 0}}, "PBE0-D3(BJ) against ωB97M-V": {"on_each_member's_sign": {"agree": 4, "disagree": 0}, "on_each_pair's_order": {"agree": 6, "disagree": 0}, "mean_difference": 0.142, "mean_absolute_difference_as_percent_of_the_mean_size": 5.5, "mean_absolute_difference_in_changes_between_members_as_percent_of_their_mean_size": 3.1}, "r²SCAN-D4 against ωB97M-V": {"on_each_member's_sign": {"agree": 4, "disagree": 0}, "on_each_pair's_order": {"agree": 6, "disagree": 0}, "mean_difference": 0.07, "mean_absolute_difference_as_percent_of_the_mean_size": 2.7, "mean_absolute_difference_in_changes_between_members_as_percent_of_their_mean_size": 2.2}, "B2GP-PLYP-D3(BJ) against ωB97M-V": {"on_each_member's_sign": {"agree": 4, "disagree": 0}, "on_each_pair's_order": {"agree": 6, "disagree": 0}, "mean_difference": 0.06, "mean_absolute_difference_as_percent_of_the_mean_size": 2.5, "mean_absolute_difference_in_changes_between_members_as_percent_of_their_mean_size": 4.0}, "CCSD(T) against ωB97M-V": {"on_each_member's_sign": {"agree": 4, "disagree": 0}, "on_each_pair's_order": {"agree": 6, "disagree": 0}, "mean_difference": -0.005, "mean_absolute_difference_as_percent_of_the_mean_size": 0.8, "mean_absolute_difference_in_changes_between_members_as_percent_of_their_mean_size": 1.4}}}]}